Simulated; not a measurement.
{"formula": "AcReH9", "space_group": "P6_3/mmc", "property": "electric field gradients and quadrupole couplings", "method": {"name": "r²SCAN", "program": "dft", "known_error": "In our tests on 74 crystals, 83 quadrupole couplings of various elements lay typically 10% from the measured ones, and within 25% four times in five, though small ones can be far off."}, "notes": ["The gradients are for atoms at rest. Vzz is the tensor's principal value of largest size. A coupling is the size of eQVzz/h, for the isotope's tabulated quadrupole moment Q (Stone, IAEA, INDC(NDS)-0833, 2021). A site's number counts its element's sites in the structure's order. The gradients are calculated with harder PAW data than usual, which can change the gradients at elements other than Re by about a tenth.", "Spin–orbit coupling is left out, which can move the gradients at and beside Re. In our tests it moved some heavy elements' by next to nothing, and Bi's in Bi₂Se₃ by over half.", "Our tests had no ²H."], "caution": "Some of these results are doubtful; see the notes after them.", "structure": {"cell": {"a": 5.053, "c": 9.038}, "sites": [["Ac", "2a", 0, 0, 0], ["Re", "2c", "1/3", "2/3", 0.25], ["H", "6h", 0.1373, 0.2746, 0.25], ["H", "12k", 0.4725, 0.945, 0.116]], "relaxed_in": "r²SCAN", "starting_structure": "a guess, made by putting other elements into another crystal's structure, and relaxing or resizing it with learned potentials"}, "values": {"sites": {"Ac": {"Vzz_1e21_V_per_m2": -20.9, "asymmetry": 0.0}, "Re": {"Vzz_1e21_V_per_m2": -2.19, "asymmetry": 0.02, "Vzz_axis": "along c", "isotope": "187Re", "quadrupole_coupling_size_MHz": 103, "highest_NQR_line_MHz": 30.9}, "H1": {"Vzz_1e21_V_per_m2": 0.83, "asymmetry": 0.64, "isotope": "2H", "quadrupole_coupling_size_MHz": 0.058, "highest_NQR_line_MHz": 0.053}, "H2": {"Vzz_1e21_V_per_m2": 1.02, "asymmetry": 0.34, "isotope": "2H", "quadrupole_coupling_size_MHz": 0.07, "highest_NQR_line_MHz": 0.059}}}, "ground_state": {"method": "r²SCAN", "program": "dft", "energy_above_hull_meV_per_atom": 0, "magnetic_order": "none"}, "notes_on_the_results": {"notes": ["By Löwdin's projections, Re's d orbitals hold 5.99 electrons, and dxy + dx²−y² − (dxz + dyz)/2 − dz² is 0.00, with z along the axis of Vzz. These counts move charge from anions to cations, so they compare only between sites with like neighbours, and to about 0.03 electron. A positive imbalance makes Vzz more positive, but uneven p orbitals, which aren't counted, often outweigh it.", "At Ac, H1 and H2, a coarser mesh of k-points may change the gradient by up to a quarter, or by 0.04 × 10²¹ V/m² where it is small.", "The remaining notes are on the crystal's structure and ground state.", "The crystal's relaxation began in space group Ama2 with 22 atoms in the primitive cell, and ended within 0.03 Å of the higher symmetry of space group P6_3/mmc.", "The ground state's Fermi level lies about 0.6 eV above a gap of about 3.7 eV, with 2 electrons between them for every 22 atoms."]}, "run_times": {"this_property": ["r²SCAN single point with electric field gradients, 2 runs (22 atoms, 800 eV cutoff): 11 s (500 k-points) and 48 s (960 k-points) on 16 vCPUs.", "r²SCAN single point (22 atoms, 500 k-points): 7 s on 16 vCPUs (AMD EPYC).", "Together these used 18 vCPU-minutes."]}}